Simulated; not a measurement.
{"formula": "TlAgMgSe2", "space_group": "Cmme", "property": "relaxed structure and formation energy", "method": {"name": "r²SCAN+rVV10", "program": "our DFT code"}, "notes": ["A learned potential took the relaxation's first steps, and DFT finished it. No distortion of lower symmetry was looked for, except any that an order of spins or orbitals brings, so the crystal may be unstable against one.", "The values with spin–orbit coupling rest on a further run, with no atom moved. All the others leave it out. In our tests on six compounds, our DFT code and VASP differed by 0.01 eV per atom on average in the coupling's effect on the formation energy.", "The hull is built from a list of measured and predicted phases of these elements, in the same method. Most of those were relaxed by a learned potential and then loosely by DFT, which in a few left the potential's cell as it was.", "In our tests the cohesive energies of 22 transition metals missed by 0.4 eV per atom on average, and a compound carries its elements' errors in proportion.", "Without spin–orbit coupling, which lowers free atoms of Tl, Pb, Bi and Po, the cohesive energy is too high.", "Our list of phases has no other structure of this formula, so none was compared.", "r²SCAN+rVV10 puts Cu's and Ag's filled d levels too high, so such a compound's gap is typically 0.6 to 1.1 eV too narrow, and can close.", "With spin–orbit coupling a gap in r²SCAN+rVV10 is usually too narrow, so it needn't be nearer the real one than the gap without."], "structure": {"cell": {"a": 6.15, "b": 13.844, "c": 6.171}, "sites": [["Tl", "4g", 0, 0.25, 0.2345], ["Ag", "4c", 0, 0, 0], ["Mg", "4b", 0.25, 0, 0.5], ["Se", "8m", 0, 0.1199, 0.703]], "relaxed_in": "r²SCAN+rVV10", "before_relaxation": {"source": "a calculated one from the Alexandria database", "space_group": "P2/c", "cell": {"a": 7.371, "b": 6.049, "c": 6.638, "beta": 107.14}, "sites": [["Tl", "2e", 0, 0.2773, 0.25], ["Ag", "2b", 0.5, 0.5, 0], ["Mg", "2f", 0.5, 0.0005, 0.25], ["Se", "4g", 0.2631, 0.1937, 0.9223]]}}, "values": {"formation_energy_eV_per_atom": -0.684, "energy_above_hull_meV_per_atom": 88, "cohesive_energy_eV_per_atom": 3.23, "band_gap_eV": 1.42, "gap_is_direct": false, "least_direct_gap_eV": 1.55, "density_g_per_cm3": 6.25, "volume_Å3_per_atom": 26.27, "magnetic_order": "none", "formation_energy_with_spin_orbit_eV_per_atom": -0.649, "band_gap_with_spin_orbit_eV": 1.3, "least_direct_gap_with_spin_orbit_eV": 1.43, "dimensions_of_bonding": 3, "is_polar": false, "nearest_neighbours_Å": {"Ag–Se": 2.47, "Mg–Se": 2.59, "Tl–Se": 3.41}, "neighbours": {"Tl": "8 Se (2 at 3.41, 4 at 3.58 and 2 at 3.74 Å) and 2 Ag at 3.75 Å [distorted TlSe₈ cube]", "Ag": "2 Se at 2.47 Å (180° apart), 2 Ag at 3.07 Å, 4 Mg at 3.45 Å and 2 Tl at 3.75 Å", "Mg": "4 Se at 2.59 Å [MgSe₄ tetrahedron, angles 100 to 122°]", "Se": "1 Ag at 2.47 Å, 2 Mg at 2.59 Å and 4 Tl (1 at 3.41, 2 at 3.58 and 1 at 3.74 Å)"}, "shortest_distances_of_other_pairs_Å": {"Mg–Mg": 3.07}, "lowest_mixture_of_other_formulas": [{"formula": "TlAgSe", "space_group": "Pnma", "share_of_atoms": 0.6, "formation_energy_eV_per_atom": -0.304, "structure_is_from": "the Materials Project"}, {"formula": "MgSe", "space_group": "Fm-3m", "share_of_atoms": 0.4, "formation_energy_eV_per_atom": -1.473, "structure_is_from": "the Materials Project"}], "energy_above_that_mixture_meV_per_atom": 88}, "notes_on_the_results": {"notes": ["The crystal's relaxation began in space group P2/c with 10 atoms in the primitive cell, and ended within 0.03 Å of the higher symmetry of space group Cmme.", "Through its 8 Se, Tl shares faces with 4 Tl, edges with 4 Tl and 4 Mg, and corners with 8 Mg. Through its 4 Se, Mg shares edges with 4 Tl and 2 Mg, and corners with 8 Tl. That count leaves out Ag.", "The formation energy is relative to hcp Tl, fcc Ag, hcp Mg and trigonal Se.", "No moments survive from a start with parallel spins.", "The band gap is indirect, from Γ to a point near k = (0, 0.43, 0). At their nearest, the two edges' k-points lie 0.20 Å⁻¹ apart. The least direct gap lies at a point near k = (0, 0.31, 0). Here k is in the reciprocal axes of the conventional cell."], "on_the_method": {"known_error": "On compounds with a large volume per atom in our tests, it missed measured formation enthalpies by 0.06 eV per atom and volumes by 1.7% on average. Its competing phases and elements may have used any of our builds. Put on one zero, their energies agreed within 0.13 meV per atom in nine of ten, but about one magnetic run in fifty ended in another state."}}, "run_times": {"relaxation_and_ground_state": ["The learned potential PET-MAD, first guess at the structure, which DFT may not use (10 atoms): 22 s on 4 vCPUs (AMD EPYC).", "Our DFT code, r²SCAN+rVV10 single point, 2 runs (10 atoms): 5 s (24 k-points) and 14 s (36 k-points, spin-polarised) on 4 vCPUs (Intel Xeon).", "Our DFT code, r²SCAN+rVV10 relaxation, 3 runs (10 atoms): from 7 s (36 k-points, 2 steps) to 15 s (160 k-points, 2 steps) on 16 vCPUs (Intel Xeon), summing to 34 s.", "Our DFT code, r²SCAN+rVV10 single point with band energies (10 atoms, 36 k-points, bands at 103 k-points): 13 s on 16 vCPUs (Intel Xeon).", "Our DFT code, r²SCAN+rVV10 single point with band energies, 2 runs (10 atoms, 36 k-points): 9 s (bands at 30 k-points) and 16 s (bands at 25 k-points) on 4 vCPUs (Intel Xeon).", "Our DFT code, r²SCAN+rVV10+SOC single point with band energies, 2 runs (10 atoms, 24 k-points): 13 s (bands at 16 k-points) and 13 s (with a search for the band edges over many further k-points) on 16 vCPUs (Intel Xeon).", "Together these used 24 vCPU-minutes."]}}